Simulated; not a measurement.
{"material": "amorphous Ga₂Zn₂O₅ on 4H-SiC", "family": "amorphous insulators on GaN and silicon carbide", "design": {"channel": "4H-SiC", "host": "Zn", "guest": "Ga", "share": 0.5, "nitrogen": 0}, "what": "one periodic stack of amorphous Ga₂Zn₂O₅ and 4H-SiC(0001), with two interfaces", "formula": "Ga28Zn28C120H24O82Si120", "method": "Quenched from the melt with the learned potential PET-MAD, and partly relaxed in r²SCAN with the channel's inner planes held. The barriers use this stack's line-up, HSE06 edges for the channel, and dielectric-dependent PBE0 edges for the vibrating glass. The channel is two mirrored halves, whose backs are capped with hydrogen and face each other across a gap.", "check_against_measurements": {"summary": "Barriers for holes were compared with 18 photoemission values from three groups, mostly of simple oxides on GaN. A change of insulator within one group's values was 0.63 eV off, against 1.03 eV for predicting no change, but among the metal oxides alone it was hardly better than predicting no change. Barriers for electrons failed the same check (1.6 eV off, no better than no change), and oxynitrides, the interface's own dipole and the other properties are unchecked.", "properties": {"barrier for holes": {"bar": "missed, with an error in a change of 0.63 eV, where 0.5 was allowed and predicting no change gives 1.03", "least_change_taken_as_resolved": "0.65 eV"}}, "failed": {"barrier for electrons": "an error in a change of 1.63 eV, against a bar of 0.50 and 1.60 for predicting no change"}}, "known_limit": "Against 12 measured cases on GaN and SiC, ten of this method's conduction edges were within about 0.8 eV, as often high as low. MgO's was about 3 eV too low, and that of an oxide of Al and Ti 1.5 eV too high. So a change in the barrier for electrons between insulators was no better than predicting none.", "caveats": ["By our own rule, a cell is partly crystallised if its cations' strongest Bragg peak is over half a perfect crystal's. Glassy ones have 0.15 to 0.4 of it, and some lie between.", "The hybrid's gaps of these glasses can miss those of real films by about 2 eV either way. Silica's is 9.9 eV against a measured 8.9 (Afanas'ev and Stesmans, 2000), and MgO's barriers on GaN are 2.3 eV for holes and 0.1 for electrons, against a measured 1.2 and 2.8 (Supardan and colleagues, 2019)."], "quench_ps": 13.8, "partly_crystallised": false, "strongest_bragg_peak_of_the_cations": 0.164, "barriers_ev": {"electrons": -1.122, "holes": 1.842}, "r2scan_gap_at_one_k_point_ev": 1.76, "largest_force_left_ev_angstrom": 0.05, "structure_from_learned_potential": {"lattice_angstrom": [[9.228, 5.328, 0.0], [-9.228, 5.328, 0.0], [0.0, 0.0, 47.421]], "sites_fractional": [["Si", 0.9997, 0.5042, 0.5759], ["Si", 0.171, 0.8375, 0.5785], ["Si", 0.0016, 0.0064, 0.5785], ["Si", 0.1703, 0.341, 0.5785], ["Si", 0.3349, 0.6695, 0.5769], ["Si", 0.3316, 0.1689, 0.5797], ["Si", 0.5013, 0.5046, 0.5781], ["Si", 0.6665, 0.8412, 0.579], ["Si", 0.501, 0.004, 0.5771], ["Si", 0.6698, 0.3371, 0.5779], ["Si", 0.8369, 0.6764, 0.5777], ["Si", 0.8329, 0.1711, 0.5786], ["C", 0.1683, 0.6707, 0.5641], ["C", 0.3341, 0.0047, 0.5651], ["C", 0.1681, 0.172, 0.5655], ["C", 0.3357, 0.5041, 0.5642], ["C", 0.5002, 0.8367, 0.5643], ["C", 0.4998, 0.3349, 0.5658], ["C", 0.6678, 0.6731, 0.5653], ["C", 0.8348, 0.0047, 0.5652], ["C", 0.6674, 0.1701, 0.5643], ["C", 0.8336, 0.5063, 0.5643], ["C", 0.0049, 0.8401, 0.5652], ["C", 0.0008, 0.3361, 0.5648], ["Si", 0.167, 0.6676, 0.5245], ["Si", 0.3332, 0.001, 0.5251], ["Si", 0.1669, 0.1676, 0.5253], ["Si", 0.3337, 0.5006, 0.5247], ["Si", 0.5002, 0.8336, 0.5247], ["Si", 0.4995, 0.333, 0.5254], ["Si", 0.6667, 0.6679, 0.5252], ["Si", 0.8336, 0.0008, 0.5252], ["Si", 0.6667, 0.1671, 0.5248], ["Si", 0.833, 0.5011, 0.5246], ["Si", 0.001, 0.8345, 0.5251], ["Si", 0.0, 0.3331, 0.5249], ["C", 0.1667, 0.5, 0.5116], ["C", 0.3333, 0.8333, 0.5116], ["C", 0.1667, 1.0, 0.5116], ["C", 0.3333, 0.3333, 0.5116], ["C", 0.5, 0.6667, 0.5116], ["C", 0.5, 0.1667, 0.5116], ["C", 0.6667, 0.5, 0.5116], ["C", 0.8333, 0.8333, 0.5116], ["C", 0.6667, 1.0, 0.5116], ["C", 0.8333, 0.3333, 0.5116], ["C", 0.0, 0.6667, 0.5116], ["C", 0.0, 0.1667, 0.5116], ["Si", 0.1667, 0.5, 0.4717], ["Si", 0.3333, 0.8333, 0.4717], ["Si", 0.1667, 1.0, 0.4717], ["Si", 0.3333, 0.3333, 0.4717], ["Si", 0.5, 0.6667, 0.4717], ["Si", 0.5, 0.1667, 0.4717], ["Si", 0.6667, 0.5, 0.4717], ["Si", 0.8333, 0.8333, 0.4717], ["Si", 0.6667, 1.0, 0.4717], ["Si", 0.8333, 0.3333, 0.4717], ["Si", 0.0, 0.6667, 0.4717], ["Si", 0.0, 0.1667, 0.4717], ["C", 0.1667, 0.6667, 0.4584], ["C", 0.3333, 0.0, 0.4584], ["C", 0.1667, 0.1667, 0.4584], ["C", 0.3333, 0.5, 0.4584], ["C", 0.5, 0.8333, 0.4584], ["C", 0.5, 0.3333, 0.4584], ["C", 0.6667, 0.6667, 0.4584], ["C", 0.8333, 0.0, 0.4584], ["C", 0.6667, 0.1667, 0.4584], ["C", 0.8333, 0.5, 0.4584], ["C", 0.0, 0.8333, 0.4584], ["C", 0.0, 0.3333, 0.4584], ["Si", 0.1667, 0.6667, 0.4186], ["Si", 0.3333, 0.0, 0.4186], ["Si", 0.1667, 0.1667, 0.4186], ["Si", 0.3333, 0.5, 0.4186], ["Si", 0.5, 0.8333, 0.4186], ["Si", 0.5, 0.3333, 0.4186], ["Si", 0.6667, 0.6667, 0.4186], ["Si", 0.8333, 0.0, 0.4186], ["Si", 0.6667, 0.1667, 0.4186], ["Si", 0.8333, 0.5, 0.4186], ["Si", 0.0, 0.8333, 0.4186], ["Si", 0.0, 0.3333, 0.4186], ["C", 1.0, 0.5, 0.4054], ["C", 0.1667, 0.8333, 0.4054], ["C", 0.0, 0.0, 0.4054], ["C", 0.1667, 0.3333, 0.4054], ["C", 0.3333, 0.6667, 0.4054], ["C", 0.3333, 0.1667, 0.4054], ["C", 0.5, 0.5, 0.4054], ["C", 0.6667, 0.8333, 0.4054], ["C", 0.5, 1.0, 0.4054], ["C", 0.6667, 0.3333, 0.4054], ["C", 0.8333, 0.6667, 0.4054], ["C", 0.8333, 0.1667, 0.4054], ["Si", 1.0, 0.5, 0.3655], ["Si", 0.1667, 0.8333, 0.3655], ["Si", 0.0, 0.0, 0.3655], ["Si", 0.1667, 0.3333, 0.3655], ["Si", 0.3333, 0.6667, 0.3655], ["Si", 0.3333, 0.1667, 0.3655], ["Si", 0.5, 0.5, 0.3655], ["Si", 0.6667, 0.8333, 0.3655], ["Si", 0.5, 1.0, 0.3655], ["Si", 0.6667, 0.3333, 0.3655], ["Si", 0.8333, 0.6667, 0.3655], ["Si", 0.8333, 0.1667, 0.3655], ["C", 0.1667, 0.6667, 0.3522], ["C", 0.3333, 0.0, 0.3522], ["C", 0.1667, 0.1667, 0.3522], ["C", 0.3333, 0.5, 0.3522], ["C", 0.5, 0.8333, 0.3522], ["C", 0.5, 0.3333, 0.3522], ["C", 0.6667, 0.6667, 0.3522], ["C", 0.8333, 0.0, 0.3522], ["C", 0.6667, 0.1667, 0.3522], ["C", 0.8333, 0.5, 0.3522], ["C", 0.0, 0.8333, 0.3522], ["C", 0.0, 0.3333, 0.3522], ["H", 0.1667, 0.6667, 0.3296], ["H", 0.3333, 0.0, 0.3296], ["H", 0.1667, 0.1667, 0.3296], ["H", 0.3333, 0.5, 0.3296], ["H", 0.5, 0.8333, 0.3296], ["H", 0.5, 0.3333, 0.3296], ["H", 0.6667, 0.6667, 0.3296], ["H", 0.8333, 0.0, 0.3296], ["H", 0.6667, 0.1667, 0.3296], ["H", 0.8333, 0.5, 0.3296], ["H", 0.0, 0.8333, 0.3296], ["H", 0.0, 0.3333, 0.3296], ["Si", 0.0037, 0.5028, 0.9989], ["Si", 0.1737, 0.8386, 0.0004], ["Si", 0.0006, 0.0028, 0.9991], ["Si", 0.1661, 0.3372, 0.9999], ["Si", 0.3342, 0.6675, 0.0009], ["Si", 0.3314, 0.1706, 0.001], ["Si", 0.5009, 0.5022, 0.001], ["Si", 0.6666, 0.8321, 0.9999], ["Si", 0.5011, 0.0011, 0.0016], ["Si", 0.6655, 0.3361, 0.9998], ["Si", 0.8363, 0.6699, 0.001], ["Si", 0.8302, 0.1635, 0.9968], ["C", 0.1684, 0.6688, 0.0135], ["C", 0.3356, 0.0052, 0.0139], ["C", 0.1656, 0.17, 0.0133], ["C", 0.3336, 0.501, 0.0135], ["C", 0.5006, 0.8338, 0.0137], ["C", 0.4998, 0.3352, 0.0136], ["C", 0.6682, 0.6675, 0.0139], ["C", 0.8327, 0.9999, 0.0124], ["C", 0.6682, 0.17, 0.0125], ["C", 0.8349, 0.5008, 0.0126], ["C", 0.0038, 0.8369, 0.0127], ["C", 0.9975, 0.3329, 0.0118], ["Si", 0.1668, 0.6668, 0.0531], ["Si", 0.3336, 0.0009, 0.0534], ["Si", 0.1662, 0.1673, 0.0531], ["Si", 0.3331, 0.5, 0.0533], ["Si", 0.5002, 0.8333, 0.0533], ["Si", 0.5001, 0.3335, 0.0533], ["Si", 0.6671, 0.6671, 0.0533], ["Si", 0.8332, 0.0003, 0.0524], ["Si", 0.6676, 0.1676, 0.0527], ["Si", 0.8337, 0.4997, 0.0528], ["Si", 0.0006, 0.8341, 0.0529], ["Si", 0.999, 0.3328, 0.0523], ["C", 0.1667, 0.5, 0.0663], ["C", 0.3333, 0.8333, 0.0663], ["C", 0.1667, 1.0, 0.0663], ["C", 0.3333, 0.3333, 0.0663], ["C", 0.5, 0.6667, 0.0663], ["C", 0.5, 0.1667, 0.0663], ["C", 0.6667, 0.5, 0.0663], ["C", 0.8333, 0.8333, 0.0663], ["C", 0.6667, 1.0, 0.0663], ["C", 0.8333, 0.3333, 0.0663], ["C", 0.0, 0.6667, 0.0663], ["C", 0.0, 0.1667, 0.0663], ["Si", 0.1667, 0.5, 0.1062], ["Si", 0.3333, 0.8333, 0.1062], ["Si", 0.1667, 1.0, 0.1062], ["Si", 0.3333, 0.3333, 0.1062], ["Si", 0.5, 0.6667, 0.1062], ["Si", 0.5, 0.1667, 0.1062], ["Si", 0.6667, 0.5, 0.1062], ["Si", 0.8333, 0.8333, 0.1062], ["Si", 0.6667, 1.0, 0.1062], ["Si", 0.8333, 0.3333, 0.1062], ["Si", 0.0, 0.6667, 0.1062], ["Si", 0.0, 0.1667, 0.1062], ["C", 0.1667, 0.6667, 0.1195], ["C", 0.3333, 0.0, 0.1195], ["C", 0.1667, 0.1667, 0.1195], ["C", 0.3333, 0.5, 0.1195], ["C", 0.5, 0.8333, 0.1195], ["C", 0.5, 0.3333, 0.1195], ["C", 0.6667, 0.6667, 0.1195], ["C", 0.8333, 0.0, 0.1195], ["C", 0.6667, 0.1667, 0.1195], ["C", 0.8333, 0.5, 0.1195], ["C", 0.0, 0.8333, 0.1195], ["C", 0.0, 0.3333, 0.1195], ["Si", 0.1667, 0.6667, 0.1593], ["Si", 0.3333, 0.0, 0.1593], ["Si", 0.1667, 0.1667, 0.1593], ["Si", 0.3333, 0.5, 0.1593], ["Si", 0.5, 0.8333, 0.1593], ["Si", 0.5, 0.3333, 0.1593], ["Si", 0.6667, 0.6667, 0.1593], ["Si", 0.8333, 0.0, 0.1593], ["Si", 0.6667, 0.1667, 0.1593], ["Si", 0.8333, 0.5, 0.1593], ["Si", 0.0, 0.8333, 0.1593], ["Si", 0.0, 0.3333, 0.1593], ["C", 1.0, 0.5, 0.1724], ["C", 0.1667, 0.8333, 0.1724], ["C", 0.0, 0.0, 0.1724], ["C", 0.1667, 0.3333, 0.1724], ["C", 0.3333, 0.6667, 0.1724], ["C", 0.3333, 0.1667, 0.1724], ["C", 0.5, 0.5, 0.1724], ["C", 0.6667, 0.8333, 0.1724], ["C", 0.5, 1.0, 0.1724], ["C", 0.6667, 0.3333, 0.1724], ["C", 0.8333, 0.6667, 0.1724], ["C", 0.8333, 0.1667, 0.1724], ["Si", 1.0, 0.5, 0.2124], ["Si", 0.1667, 0.8333, 0.2124], ["Si", 0.0, 0.0, 0.2124], ["Si", 0.1667, 0.3333, 0.2124], ["Si", 0.3333, 0.6667, 0.2124], ["Si", 0.3333, 0.1667, 0.2124], ["Si", 0.5, 0.5, 0.2124], ["Si", 0.6667, 0.8333, 0.2124], ["Si", 0.5, 1.0, 0.2124], ["Si", 0.6667, 0.3333, 0.2124], ["Si", 0.8333, 0.6667, 0.2124], ["Si", 0.8333, 0.1667, 0.2124], ["C", 0.1667, 0.6667, 0.2257], ["C", 0.3333, 0.0, 0.2257], ["C", 0.1667, 0.1667, 0.2257], ["C", 0.3333, 0.5, 0.2257], ["C", 0.5, 0.8333, 0.2257], ["C", 0.5, 0.3333, 0.2257], ["C", 0.6667, 0.6667, 0.2257], ["C", 0.8333, 0.0, 0.2257], ["C", 0.6667, 0.1667, 0.2257], ["C", 0.8333, 0.5, 0.2257], ["C", 0.0, 0.8333, 0.2257], ["C", 0.0, 0.3333, 0.2257], ["H", 0.1667, 0.6667, 0.2482], ["H", 0.3333, 0.0, 0.2482], ["H", 0.1667, 0.1667, 0.2482], ["H", 0.3333, 0.5, 0.2482], ["H", 0.5, 0.8333, 0.2482], ["H", 0.5, 0.3333, 0.2482], ["H", 0.6667, 0.6667, 0.2482], ["H", 0.8333, 0.0, 0.2482], ["H", 0.6667, 0.1667, 0.2482], ["H", 0.8333, 0.5, 0.2482], ["H", 0.0, 0.8333, 0.2482], ["H", 0.0, 0.3333, 0.2482], ["O", 0.6859, 0.3471, 0.6122], ["Zn", 0.113, 0.064, 0.8267], ["O", 0.7564, 0.6538, 0.8632], ["Zn", 0.4066, 0.2899, 0.8329], ["Zn", 0.8937, 0.2017, 0.6777], ["Zn", 0.3364, 0.9408, 0.8382], ["O", 0.7258, 0.2688, 0.8818], ["O", 0.3357, 0.6607, 0.966], ["Ga", 0.6555, 0.2599, 0.7377], ["O", 0.5413, 0.749, 0.8641], ["O", 0.2787, 0.2752, 0.7271], ["Zn", 0.49, 0.1673, 0.9483], ["O", 0.8986, 0.6808, 0.7087], ["O", 0.0242, 0.8076, 0.908], ["O", 0.8767, 0.9408, 0.72], ["Zn", 0.026, 0.7787, 0.7934], ["Zn", 0.0541, 0.101, 0.7394], ["Zn", 0.1974, 0.3851, 0.805], ["O", 0.4877, 0.2416, 0.7532], ["O", 0.1841, 0.6678, 0.654], ["O", 0.3259, 0.1787, 0.9658], ["O", 0.1925, 0.6903, 0.9231], ["O", 0.0388, 0.6825, 0.7601], ["O", 0.8048, 0.5107, 0.9196], ["Zn", 0.9996, 0.3397, 0.7421], ["Ga", 0.2392, 0.6873, 0.7907], ["O", 0.0217, 0.2331, 0.7091], ["Zn", 0.5852, 0.2591, 0.6764], ["O", 0.1656, 0.9823, 0.7334], ["Ga", 0.7468, 0.5603, 0.6844], ["Zn", 0.9556, 0.1691, 0.9041], ["Ga", 0.1528, 0.0651, 0.6394], ["O", 0.0007, 0.0068, 0.6134], ["O", 0.5094, 0.5101, 0.9662], ["Zn", 0.7624, 0.0145, 0.7448], ["O", 0.0138, 0.0155, 0.9649], ["O", 0.9703, 0.9155, 0.8025], ["Zn", 0.5729, 0.5993, 0.8818], ["O", 0.1696, 0.3416, 0.9646], ["O", 0.8519, 0.5319, 0.655], ["O", 0.2886, 0.0914, 0.8415], ["O", 0.2882, 0.7998, 0.7047], ["O", 0.7898, 0.9824, 0.8318], ["O", 0.6805, 0.8789, 0.7756], ["O", 0.1853, 0.8397, 0.6135], ["O", 0.5608, 0.4186, 0.6655], ["O", 0.5649, 0.043, 0.8515], ["O", 0.9745, 0.5772, 0.8757], ["O", 0.4994, 0.8284, 0.924], ["Ga", 0.9148, 0.5539, 0.7321], ["Ga", 0.3517, 0.8571, 0.9416], ["O", 0.4979, 0.9945, 0.6117], ["O", 0.0629, 0.9022, 0.6615], ["Ga", 0.6637, 0.0259, 0.637], ["O", 0.4915, 0.5834, 0.7488], ["O", 0.8962, 0.5856, 0.8112], ["Ga", 0.3442, 0.8292, 0.6334], ["O", 0.6548, 0.8176, 0.9656], ["Zn", 0.4373, 0.3943, 0.7626], ["Ga", 0.4993, 0.6625, 0.9423], ["Zn", 0.018, 0.7039, 0.9455], ["O", 0.1857, 0.3617, 0.6129], ["O", 0.8163, 0.1485, 0.9629], ["Ga", 0.2055, 0.317, 0.6944], ["Zn", 0.3833, 0.3597, 0.6389], ["Ga", 0.8452, 0.3625, 0.6366], ["Ga", 0.7744, 0.8479, 0.8054], ["O", 0.8419, 0.6924, 0.6123], ["O", 0.4917, 0.913, 0.6603], ["O", 0.6687, 0.8617, 0.6133], ["O", 0.0488, 0.5067, 0.7178], ["Ga", 0.4951, 0.7299, 0.7703], ["Ga", 0.674, 0.944, 0.8621], ["Zn", 0.4509, 0.6265, 0.7129], ["Ga", 0.1532, 0.4996, 0.6312], ["O", 0.1928, 0.8467, 0.966], ["O", 0.7645, 0.0239, 0.8971], ["Ga", 0.1375, 0.7435, 0.8893], ["O", 0.1036, 0.4857, 0.7894], ["O", 0.3026, 0.8151, 0.8705], ["Zn", 0.6797, 0.5145, 0.63], ["Ga", 0.6787, 0.5224, 0.9463], ["O", 0.0154, 0.3709, 0.9131], ["Ga", 0.7417, 0.8696, 0.6913], ["O", 0.4391, 0.1015, 0.6982], ["O", 0.3527, 0.7725, 0.7589], ["O", 0.8383, 0.6666, 0.9664], ["O", 0.2112, 0.8186, 0.8092], ["O", 0.8247, 0.2774, 0.8163], ["Zn", 0.8208, 0.8487, 0.6355], ["Ga", 0.8837, 0.4146, 0.899], ["Zn", 0.018, 0.7154, 0.6419], ["O", 0.7277, 0.7187, 0.6701], ["Zn", 0.2117, 0.8174, 0.74], ["O", 0.5062, 0.5062, 0.6125], ["Zn", 0.2783, 0.3651, 0.8915], ["O", 0.3941, 0.6707, 0.8049], ["Ga", 0.3442, 0.1425, 0.7255], ["O", 0.087, 0.2285, 0.8299], ["O", 0.3174, 0.1652, 0.6149], ["O", 0.6572, 0.6525, 0.8114], ["O", 0.0, 0.5042, 0.6105], ["O", 0.9517, 0.1689, 0.7658], ["O", 0.013, 0.3802, 0.657], ["Zn", 0.5409, 0.0839, 0.891], ["Ga", 0.7362, 0.5561, 0.8296], ["Zn", 0.3871, 0.7163, 0.8902], ["O", 0.3283, 0.5351, 0.9165], ["O", 0.7994, 0.0034, 0.6619], ["O", 0.6313, 0.626, 0.9202], ["O", 0.3755, 0.3872, 0.801], ["O", 0.82, 0.1768, 0.6129], ["O", 0.6479, 0.343, 0.9646], ["Ga", 0.184, 0.6113, 0.691], ["O", 0.4038, 0.0312, 0.9188], ["Ga", 0.1605, 0.5025, 0.9396], ["O", 0.7164, 0.2048, 0.6604], ["Zn", 0.9112, 0.1575, 0.808], ["Zn", 0.02, 0.883, 0.7019], ["Ga", 0.1636, 0.1732, 0.9483], ["Zn", 0.4663, 0.5864, 0.8297], ["Zn", 0.6949, 0.9834, 0.9393], ["O", 0.6155, 0.3588, 0.8334], ["O", 0.0213, 0.5172, 0.9645], ["O", 0.2947, 0.5156, 0.6885], ["Ga", 0.8609, 0.6588, 0.8925], ["Ga", 0.4844, 0.9451, 0.6998], ["O", 0.8324, 0.3825, 0.758], ["O", 0.1459, 0.1931, 0.9107], ["O", 0.7219, 0.4076, 0.711], ["O", 0.4971, 0.999, 0.9671], ["Ga", 0.6901, 0.243, 0.843], ["O", 0.2261, 0.2276, 0.6631], ["O", 0.5735, 0.831, 0.7097], ["O", 0.3263, 0.6665, 0.6119], ["O", 0.6523, 0.093, 0.7264], ["Ga", 0.9119, 0.442, 0.7944], ["O", 0.4106, 0.4405, 0.8615]]}, "structure_after_r2scan": {"lattice_angstrom": [[9.228, 5.328, 0.0], [-9.228, 5.328, 0.0], [0.0, 0.0, 47.421]], "sites_fractional": [["Si", 0.9992, 0.5004, 0.5758], ["Si", 0.1706, 0.8338, 0.5783], ["Si", 0.0013, 0.0025, 0.5783], ["Si", 0.17, 0.3371, 0.5782], ["Si", 0.3344, 0.6658, 0.5766], ["Si", 0.3313, 0.1648, 0.5793], ["Si", 0.5007, 0.5009, 0.5782], ["Si", 0.6664, 0.8372, 0.5786], ["Si", 0.5004, 0.0001, 0.5772], ["Si", 0.6689, 0.3331, 0.5777], ["Si", 0.8364, 0.6718, 0.5775], ["Si", 0.8326, 0.1675, 0.5782], ["C", 0.1675, 0.6673, 0.5641], ["C", 0.3339, 0.0011, 0.5651], ["C", 0.1676, 0.1686, 0.5654], ["C", 0.3356, 0.5009, 0.5642], ["C", 0.5, 0.8336, 0.5643], ["C", 0.4995, 0.3319, 0.5657], ["C", 0.6674, 0.6694, 0.5653], ["C", 0.8347, 0.0016, 0.5651], ["C", 0.6667, 0.1666, 0.5643], ["C", 0.8333, 0.5026, 0.5643], ["C", 0.0043, 0.8365, 0.5651], ["C", 0.0007, 0.3331, 0.5647], ["Si", 0.1668, 0.6671, 0.5245], ["Si", 0.3333, 0.0004, 0.525], ["Si", 0.1668, 0.1671, 0.5252], ["Si", 0.3338, 0.5001, 0.5247], ["Si", 0.5001, 0.8331, 0.5247], ["Si", 0.4995, 0.3325, 0.5254], ["Si", 0.6665, 0.6673, 0.5252], ["Si", 0.8336, 0.0003, 0.5251], ["Si", 0.6665, 0.1665, 0.5248], ["Si", 0.833, 0.5005, 0.5246], ["Si", 0.001, 0.8339, 0.5251], ["Si", 0.0, 0.3326, 0.5249], ["C", 0.1667, 0.5, 0.5116], ["C", 0.3333, 0.8333, 0.5116], ["C", 0.1667, 1.0, 0.5116], ["C", 0.3333, 0.3333, 0.5116], ["C", 0.5, 0.6667, 0.5116], ["C", 0.5, 0.1667, 0.5116], ["C", 0.6667, 0.5, 0.5116], ["C", 0.8333, 0.8333, 0.5116], ["C", 0.6667, 1.0, 0.5116], ["C", 0.8333, 0.3333, 0.5116], ["C", 0.0, 0.6667, 0.5116], ["C", 0.0, 0.1667, 0.5116], ["Si", 0.1667, 0.5, 0.4717], ["Si", 0.3333, 0.8333, 0.4717], ["Si", 0.1667, 1.0, 0.4717], ["Si", 0.3333, 0.3333, 0.4717], ["Si", 0.5, 0.6667, 0.4717], ["Si", 0.5, 0.1667, 0.4717], ["Si", 0.6667, 0.5, 0.4717], ["Si", 0.8333, 0.8333, 0.4717], ["Si", 0.6667, 1.0, 0.4717], ["Si", 0.8333, 0.3333, 0.4717], ["Si", 0.0, 0.6667, 0.4717], ["Si", 0.0, 0.1667, 0.4717], ["C", 0.1667, 0.6667, 0.4584], ["C", 0.3333, 0.0, 0.4584], ["C", 0.1667, 0.1667, 0.4584], ["C", 0.3333, 0.5, 0.4584], ["C", 0.5, 0.8333, 0.4584], ["C", 0.5, 0.3333, 0.4584], ["C", 0.6667, 0.6667, 0.4584], ["C", 0.8333, 0.0, 0.4584], ["C", 0.6667, 0.1667, 0.4584], ["C", 0.8333, 0.5, 0.4584], ["C", 0.0, 0.8333, 0.4584], ["C", 0.0, 0.3333, 0.4584], ["Si", 0.1667, 0.6667, 0.4186], ["Si", 0.3333, 0.0, 0.4186], ["Si", 0.1667, 0.1667, 0.4186], ["Si", 0.3333, 0.5, 0.4186], ["Si", 0.5, 0.8333, 0.4186], ["Si", 0.5, 0.3333, 0.4186], ["Si", 0.6667, 0.6667, 0.4186], ["Si", 0.8333, 0.0, 0.4186], ["Si", 0.6667, 0.1667, 0.4186], ["Si", 0.8333, 0.5, 0.4186], ["Si", 0.0, 0.8333, 0.4186], ["Si", 0.0, 0.3333, 0.4186], ["C", 1.0, 0.5, 0.4054], ["C", 0.1667, 0.8333, 0.4054], ["C", 0.0, 0.0, 0.4054], ["C", 0.1667, 0.3333, 0.4054], ["C", 0.3333, 0.6667, 0.4054], ["C", 0.3333, 0.1667, 0.4054], ["C", 0.5, 0.5, 0.4054], ["C", 0.6667, 0.8333, 0.4054], ["C", 0.5, 1.0, 0.4054], ["C", 0.6667, 0.3333, 0.4054], ["C", 0.8333, 0.6667, 0.4054], ["C", 0.8333, 0.1667, 0.4054], ["Si", 1.0, 0.5, 0.3655], ["Si", 0.1667, 0.8333, 0.3655], ["Si", 0.0, 0.0, 0.3655], ["Si", 0.1667, 0.3333, 0.3655], ["Si", 0.3333, 0.6667, 0.3655], ["Si", 0.3333, 0.1667, 0.3655], ["Si", 0.5, 0.5, 0.3655], ["Si", 0.6667, 0.8333, 0.3655], ["Si", 0.5, 1.0, 0.3655], ["Si", 0.6667, 0.3333, 0.3655], ["Si", 0.8333, 0.6667, 0.3655], ["Si", 0.8333, 0.1667, 0.3655], ["C", 0.1667, 0.6667, 0.3522], ["C", 0.3333, 0.0, 0.3522], ["C", 0.1667, 0.1667, 0.3522], ["C", 0.3333, 0.5, 0.3522], ["C", 0.5, 0.8333, 0.3522], ["C", 0.5, 0.3333, 0.3522], ["C", 0.6667, 0.6667, 0.3522], ["C", 0.8333, 0.0, 0.3522], ["C", 0.6667, 0.1667, 0.3522], ["C", 0.8333, 0.5, 0.3522], ["C", 0.0, 0.8333, 0.3522], ["C", 0.0, 0.3333, 0.3522], ["H", 0.1667, 0.6667, 0.3296], ["H", 0.3333, 0.0, 0.3296], ["H", 0.1667, 0.1667, 0.3296], ["H", 0.3333, 0.5, 0.3296], ["H", 0.5, 0.8333, 0.3296], ["H", 0.5, 0.3333, 0.3296], ["H", 0.6667, 0.6667, 0.3296], ["H", 0.8333, 0.0, 0.3296], ["H", 0.6667, 0.1667, 0.3296], ["H", 0.8333, 0.5, 0.3296], ["H", 0.0, 0.8333, 0.3296], ["H", 0.0, 0.3333, 0.3296], ["Si", 0.0006, 0.4989, 0.9991], ["Si", 0.1708, 0.8347, 0.0004], ["Si", 0.9979, 0.9987, 0.9992], ["Si", 0.164, 0.3338, 0.0001], ["Si", 0.3319, 0.6642, 0.001], ["Si", 0.3298, 0.1673, 0.001], ["Si", 0.4985, 0.4985, 0.0013], ["Si", 0.6641, 0.8282, 1.0], ["Si", 0.4989, 0.9971, 0.0015], ["Si", 0.6626, 0.3315, 0.0], ["Si", 0.8331, 0.6654, 0.0007], ["Si", 0.8279, 0.1598, 0.9967], ["C", 0.166, 0.6656, 0.0135], ["C", 0.3336, 0.0018, 0.0137], ["C", 0.1637, 0.1667, 0.0133], ["C", 0.3315, 0.498, 0.0135], ["C", 0.4988, 0.8306, 0.0138], ["C", 0.4977, 0.332, 0.0138], ["C", 0.6663, 0.6644, 0.0138], ["C", 0.8307, 0.9967, 0.0123], ["C", 0.6661, 0.1662, 0.0124], ["C", 0.8324, 0.4974, 0.0126], ["C", 0.001, 0.8328, 0.0125], ["C", 0.9956, 0.3297, 0.0118], ["Si", 0.1664, 0.6663, 0.0531], ["Si", 0.3333, 0.0004, 0.0534], ["Si", 0.1659, 0.1668, 0.0531], ["Si", 0.3328, 0.4995, 0.0533], ["Si", 0.4998, 0.8328, 0.0533], ["Si", 0.4996, 0.333, 0.0534], ["Si", 0.6668, 0.6665, 0.0533], ["Si", 0.8328, 0.9996, 0.0524], ["Si", 0.6672, 0.167, 0.0527], ["Si", 0.8332, 0.4991, 0.0528], ["Si", 0.0001, 0.8333, 0.0528], ["Si", 0.9985, 0.3321, 0.0523], ["C", 0.1667, 0.5, 0.0663], ["C", 0.3333, 0.8333, 0.0663], ["C", 0.1667, 1.0, 0.0663], ["C", 0.3333, 0.3333, 0.0663], ["C", 0.5, 0.6667, 0.0663], ["C", 0.5, 0.1667, 0.0663], ["C", 0.6667, 0.5, 0.0663], ["C", 0.8333, 0.8333, 0.0663], ["C", 0.6667, 1.0, 0.0663], ["C", 0.8333, 0.3333, 0.0663], ["C", 0.0, 0.6667, 0.0663], ["C", 0.0, 0.1667, 0.0663], ["Si", 0.1667, 0.5, 0.1062], ["Si", 0.3333, 0.8333, 0.1062], ["Si", 0.1667, 1.0, 0.1062], ["Si", 0.3333, 0.3333, 0.1062], ["Si", 0.5, 0.6667, 0.1062], ["Si", 0.5, 0.1667, 0.1062], ["Si", 0.6667, 0.5, 0.1062], ["Si", 0.8333, 0.8333, 0.1062], ["Si", 0.6667, 1.0, 0.1062], ["Si", 0.8333, 0.3333, 0.1062], ["Si", 0.0, 0.6667, 0.1062], ["Si", 0.0, 0.1667, 0.1062], ["C", 0.1667, 0.6667, 0.1195], ["C", 0.3333, 0.0, 0.1195], ["C", 0.1667, 0.1667, 0.1195], ["C", 0.3333, 0.5, 0.1195], ["C", 0.5, 0.8333, 0.1195], ["C", 0.5, 0.3333, 0.1195], ["C", 0.6667, 0.6667, 0.1195], ["C", 0.8333, 0.0, 0.1195], ["C", 0.6667, 0.1667, 0.1195], ["C", 0.8333, 0.5, 0.1195], ["C", 0.0, 0.8333, 0.1195], ["C", 0.0, 0.3333, 0.1195], ["Si", 0.1667, 0.6667, 0.1593], ["Si", 0.3333, 0.0, 0.1593], ["Si", 0.1667, 0.1667, 0.1593], ["Si", 0.3333, 0.5, 0.1593], ["Si", 0.5, 0.8333, 0.1593], ["Si", 0.5, 0.3333, 0.1593], ["Si", 0.6667, 0.6667, 0.1593], ["Si", 0.8333, 0.0, 0.1593], ["Si", 0.6667, 0.1667, 0.1593], ["Si", 0.8333, 0.5, 0.1593], ["Si", 0.0, 0.8333, 0.1593], ["Si", 0.0, 0.3333, 0.1593], ["C", 1.0, 0.5, 0.1724], ["C", 0.1667, 0.8333, 0.1724], ["C", 0.0, 0.0, 0.1724], ["C", 0.1667, 0.3333, 0.1724], ["C", 0.3333, 0.6667, 0.1724], ["C", 0.3333, 0.1667, 0.1724], ["C", 0.5, 0.5, 0.1724], ["C", 0.6667, 0.8333, 0.1724], ["C", 0.5, 1.0, 0.1724], ["C", 0.6667, 0.3333, 0.1724], ["C", 0.8333, 0.6667, 0.1724], ["C", 0.8333, 0.1667, 0.1724], ["Si", 1.0, 0.5, 0.2124], ["Si", 0.1667, 0.8333, 0.2124], ["Si", 0.0, 0.0, 0.2124], ["Si", 0.1667, 0.3333, 0.2124], ["Si", 0.3333, 0.6667, 0.2124], ["Si", 0.3333, 0.1667, 0.2124], ["Si", 0.5, 0.5, 0.2124], ["Si", 0.6667, 0.8333, 0.2124], ["Si", 0.5, 1.0, 0.2124], ["Si", 0.6667, 0.3333, 0.2124], ["Si", 0.8333, 0.6667, 0.2124], ["Si", 0.8333, 0.1667, 0.2124], ["C", 0.1667, 0.6667, 0.2257], ["C", 0.3333, 0.0, 0.2257], ["C", 0.1667, 0.1667, 0.2257], ["C", 0.3333, 0.5, 0.2257], ["C", 0.5, 0.8333, 0.2257], ["C", 0.5, 0.3333, 0.2257], ["C", 0.6667, 0.6667, 0.2257], ["C", 0.8333, 0.0, 0.2257], ["C", 0.6667, 0.1667, 0.2257], ["C", 0.8333, 0.5, 0.2257], ["C", 0.0, 0.8333, 0.2257], ["C", 0.0, 0.3333, 0.2257], ["H", 0.1667, 0.6667, 0.2482], ["H", 0.3333, 0.0, 0.2482], ["H", 0.1667, 0.1667, 0.2482], ["H", 0.3333, 0.5, 0.2482], ["H", 0.5, 0.8333, 0.2482], ["H", 0.5, 0.3333, 0.2482], ["H", 0.6667, 0.6667, 0.2482], ["H", 0.8333, 0.0, 0.2482], ["H", 0.6667, 0.1667, 0.2482], ["H", 0.8333, 0.5, 0.2482], ["H", 0.0, 0.8333, 0.2482], ["H", 0.0, 0.3333, 0.2482], ["O", 0.6837, 0.3398, 0.6121], ["Zn", 0.0968, 0.0405, 0.8246], ["O", 0.7344, 0.6202, 0.8626], ["Zn", 0.384, 0.2601, 0.8317], ["Zn", 0.8896, 0.1881, 0.677], ["Zn", 0.3116, 0.9071, 0.8376], ["O", 0.7111, 0.2432, 0.8818], ["O", 0.332, 0.6567, 0.966], ["Ga", 0.6457, 0.2321, 0.7354], ["O", 0.5295, 0.7288, 0.8654], ["O", 0.2608, 0.2383, 0.7258], ["Zn", 0.4855, 0.1574, 0.9484], ["O", 0.8895, 0.656, 0.7098], ["O", 0.0064, 0.7829, 0.9072], ["O", 0.8717, 0.9163, 0.7194], ["Zn", 0.0088, 0.7449, 0.7941], ["Zn", 0.0424, 0.0768, 0.7383], ["Zn", 0.1899, 0.3594, 0.8042], ["O", 0.4766, 0.209, 0.7503], ["O", 0.1824, 0.6566, 0.6541], ["O", 0.3238, 0.1742, 0.9657], ["O", 0.1838, 0.677, 0.9234], ["O", 0.0367, 0.6546, 0.7609], ["O", 0.7804, 0.4839, 0.9184], ["Zn", 0.9904, 0.3138, 0.7432], ["Ga", 0.2043, 0.6401, 0.7884], ["O", 0.0125, 0.2137, 0.7088], ["Zn", 0.5748, 0.238, 0.6746], ["O", 0.1584, 0.9495, 0.7325], ["Ga", 0.7421, 0.5389, 0.6842], ["Zn", 0.9466, 0.1522, 0.9055], ["Ga", 0.1523, 0.0486, 0.6386], ["O", 0.0006, 0.9998, 0.6132], ["O", 0.5047, 0.5039, 0.9664], ["Zn", 0.7407, 0.9743, 0.7444], ["O", 0.0095, 0.009, 0.9649], ["O", 0.9502, 0.8798, 0.8025], ["Zn", 0.5552, 0.5688, 0.8827], ["O", 0.1658, 0.336, 0.9646], ["O", 0.8486, 0.5175, 0.6546], ["O", 0.2673, 0.0585, 0.8405], ["O", 0.2897, 0.7719, 0.7055], ["O", 0.77, 0.9502, 0.8312], ["O", 0.6545, 0.8359, 0.7754], ["O", 0.1844, 0.8339, 0.6135], ["O", 0.5545, 0.4021, 0.6652], ["O", 0.5494, 0.0139, 0.8522], ["O", 0.9591, 0.5519, 0.8757], ["O", 0.4922, 0.8188, 0.9239], ["Ga", 0.9091, 0.5281, 0.7321], ["Ga", 0.3442, 0.8457, 0.9423], ["O", 0.4968, 0.9876, 0.6119], ["O", 0.058, 0.8857, 0.661], ["Ga", 0.6623, 0.0126, 0.6362], ["O", 0.4701, 0.5436, 0.7473], ["O", 0.8643, 0.547, 0.809], ["Ga", 0.3424, 0.8192, 0.6331], ["O", 0.6505, 0.8108, 0.9656], ["Zn", 0.4146, 0.3518, 0.7601], ["Ga", 0.4944, 0.6548, 0.943], ["Zn", 0.0125, 0.6987, 0.9458], ["O", 0.1847, 0.3548, 0.6127], ["O", 0.8131, 0.1432, 0.9627], ["Ga", 0.1954, 0.2934, 0.6937], ["Zn", 0.3774, 0.3476, 0.638], ["Ga", 0.841, 0.3493, 0.636], ["Ga", 0.7553, 0.8149, 0.805], ["O", 0.8413, 0.6833, 0.6123], ["O", 0.491, 0.8937, 0.6597], ["O", 0.6692, 0.8545, 0.613], ["O", 0.0451, 0.4847, 0.718], ["Ga", 0.4703, 0.681, 0.7706], ["Ga", 0.6665, 0.9246, 0.863], ["Zn", 0.4483, 0.6039, 0.7111], ["Ga", 0.1509, 0.4906, 0.6308], ["O", 0.1876, 0.8399, 0.9658], ["O", 0.7585, 0.0054, 0.8975], ["Ga", 0.1216, 0.7184, 0.8895], ["O", 0.0714, 0.4372, 0.7864], ["O", 0.2864, 0.7898, 0.8706], ["Zn", 0.676, 0.5063, 0.6301], ["Ga", 0.6711, 0.5115, 0.9466], ["O", 0.0052, 0.3554, 0.9134], ["Ga", 0.7407, 0.8511, 0.6902], ["O", 0.4279, 0.0745, 0.6952], ["O", 0.3398, 0.7407, 0.7607], ["O", 0.8321, 0.658, 0.9659], ["O", 0.1864, 0.7676, 0.8108], ["O", 0.7972, 0.2389, 0.8155], ["Zn", 0.8224, 0.8396, 0.6347], ["Ga", 0.8663, 0.39, 0.8996], ["Zn", 0.0142, 0.6999, 0.6407], ["O", 0.73, 0.7013, 0.6693], ["Zn", 0.2084, 0.7927, 0.7398], ["O", 0.5041, 0.4996, 0.6127], ["Zn", 0.2639, 0.3519, 0.8919], ["O", 0.3462, 0.5911, 0.8029], ["Ga", 0.3325, 0.1102, 0.7232], ["O", 0.0676, 0.2017, 0.8289], ["O", 0.3169, 0.1571, 0.6144], ["O", 0.6286, 0.6195, 0.8117], ["O", 0.9986, 0.4972, 0.6106], ["O", 0.9277, 0.1303, 0.7649], ["O", 0.0107, 0.3699, 0.657], ["Zn", 0.5224, 0.059, 0.8908], ["Ga", 0.7091, 0.5212, 0.829], ["Zn", 0.3746, 0.6993, 0.8916], ["O", 0.319, 0.5219, 0.9169], ["O", 0.7976, 0.9887, 0.6616], ["O", 0.6225, 0.6146, 0.9201], ["O", 0.3322, 0.3077, 0.7963], ["O", 0.82, 0.1704, 0.6127], ["O", 0.6424, 0.3342, 0.9649], ["Ga", 0.1765, 0.5864, 0.6903], ["O", 0.3929, 0.0187, 0.9192], ["Ga", 0.1502, 0.4896, 0.9402], ["O", 0.7127, 0.1891, 0.6597], ["Zn", 0.8927, 0.1264, 0.807], ["Zn", 0.0138, 0.8565, 0.7012], ["Ga", 0.1602, 0.1667, 0.949], ["Zn", 0.4549, 0.5889, 0.8336], ["Zn", 0.6874, 0.9753, 0.9401], ["O", 0.591, 0.3251, 0.834], ["O", 0.0144, 0.5099, 0.9645], ["O", 0.2881, 0.4917, 0.6875], ["Ga", 0.844, 0.6328, 0.8918], ["Ga", 0.4809, 0.9222, 0.6987], ["O", 0.8173, 0.3536, 0.7566], ["O", 0.1382, 0.1803, 0.9113], ["O", 0.7156, 0.3813, 0.7093], ["O", 0.4938, 0.9912, 0.9669], ["Ga", 0.6702, 0.2126, 0.8432], ["O", 0.222, 0.2095, 0.6624], ["O", 0.5721, 0.8067, 0.7088], ["O", 0.3248, 0.6598, 0.6115], ["O", 0.6394, 0.0628, 0.7251], ["Ga", 0.8843, 0.4022, 0.7938], ["O", 0.391, 0.4197, 0.8607]]}, "definitions": "The barrier for holes is the channel's valence edge less the insulator's, and that for electrons is the insulator's conduction edge less the channel's. By our own rule, the glass's valence edge passes over one filled level for every 20 anions, which in oxides usually puts it 0.2 to 0.7 eV under the highest, and with nitrogen can put it further. Its conduction edge passes over up to as many empty levels that are spread over fewer than ten atoms.", "run_times": ["r²SCAN and HSE06 on the channel's crystal (8 atoms): 8 s on 16 vCPUs (Intel Xeon).", "melt, quench and vibrations of the glass with PET-MAD, 6 runs (135 atoms): 3,164 to 4,138 s each on 4 vCPUs (AMD EPYC).", "r²SCAN relaxation of the glass in the DFT code, 6 runs (135 atoms): 243 to 547 s each on 16 vCPUs (AMD EPYC, Intel Xeon).", "levels of the glass in the DFT code, once with HSE06 and twice with dielectric-dependent PBE0, 6 runs (135 atoms): 527 to 1,126 s each on 16 vCPUs (AMD EPYC, Intel Xeon).", "melt and quench of the insulator on the channel with PET-MAD, 10 runs (306 atoms): 838 to 2,071 s each on 16 vCPUs (AMD EPYC, Intel Xeon).", "r²SCAN relaxation of the stack in the DFT code, 10 runs (402 atoms): 218 to 411 s each on 16 vCPUs (AMD EPYC, Intel Xeon)."]}